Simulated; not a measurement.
{"formula": "Mg2Si2AsP3", "space_group": "C2", "property": "effective masses", "method": {"name": "r²SCAN without spin–orbit coupling or phonons, as the bare bands' conductivity masses, averaged over each edge's carriers at 300 K", "program": "The DFT code and BoltzTraP2 26.3.1", "known_error": "In our tests against HSE06 with spin–orbit coupling, r²SCAN's mean masses were 8% off for the electrons of 12 semiconductors and 13% off for the holes of nine, which were mostly too light."}, "notes": ["A carrier's mass is the harmonic mean over directions.", "The distance to the next band is the least at one k-point, among the states within 0.1 eV of the edge.", "The remaining notes are on the crystal's structure and ground state.", "The gap in r²SCAN is typically 20 to 30% too narrow, by our tests."], "values": {"electron_mass_mₑ": 0.36, "electron_masses_by_direction_mₑ": {"along b": 0.35, "at 3° from c": 0.35, "at 3° from the normal to the bc plane": 0.39}, "electron_density_of_states_mass_mₑ": 0.35, "effective_density_of_conduction_states_at_300_K_per_cm3": 5.3e+18, "conduction_bottom_at": "Γ", "distance_to_the_next_conduction_band_eV": 1.14, "hole_mass_mₑ": 0.51, "hole_masses_by_direction_mₑ": {"at 16° from the normal to the bc plane": 0.35, "along b": 0.63, "at 16° from c": 0.68}, "hole_density_of_states_mass_mₑ": 0.49, "effective_density_of_valence_states_at_300_K_per_cm3": 8.7e+18, "valence_top_at": "Γ", "distance_to_the_next_valence_band_eV": 0.22}, "structure": {"cell": {"a": 11.772, "b": 5.751, "c": 5.789, "beta": 118.86}, "sites": [["Mg", "4c", 0.129, 0, 0.8723], ["Si", "4c", 0.127, 0.512, 0.3821], ["As", "2a", 0, 0.2939, 0], ["P", "2b", 0, 0.7171, 0.5], ["P", "4c", 0.2502, 0.2594, 0.7063]], "relaxed_in": "r²SCAN", "starting_structure": "a calculated one from the Open Quantum Materials Database"}, "ground_state": {"method": "r²SCAN", "program": "dft", "energy_above_hull_meV_per_atom": 3, "magnetic_order": "none"}, "run_times": {"this_property": ["r²SCAN single point with band energies (8 atoms, 60 k-points, bands at 86 k-points): 13 s on 4 vCPUs (AMD EPYC).", "r²SCAN single point with band energies, 4 runs (8 atoms, 60 k-points): from 11 s to 17 s (both of those: bands at 320 k-points) on 16 vCPUs, summing to 53 s.", "BoltzTraP2, band interpolation and Boltzmann transport (8 atoms, 4 bands, 607 irreducible k-points): 5 s on 4 vCPUs (AMD EPYC).", "Together these used 15 vCPU-minutes."]}}